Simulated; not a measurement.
{"formula": "Ba3Fe3TaSi2O14", "space_group": "P321", "property": "infrared spectrum", "method": {"name": "r²SCAN+U (U = 2.5 eV on Fe), from the harmonic vibrations at Γ and the Born charges, with those charges from Berry phases, and with the electronic permittivity in HSE06", "program": "dft", "known_error": "In our tests of r²SCAN on 200 measured infrared and Raman lines of 41 crystals, half of the frequencies were within 1.6% and nine in ten within 7%, soft ones worst, but no intensity was compared with a measurement; none of those tests was on a magnet."}, "notes": ["In our tests HSE06's electronic permittivity was 5% below the measured one in MnO, and 7 to 25% below PBEsol+U's in four oxides.", "By symmetry, the optical modes are 10A1, seen in Raman spectra alone; 12A2, seen in infrared spectra alone; and 22E, seen in both Raman and infrared spectra.", "Only a few kinds of bond are examined in naming a mode's motion, so it may also stretch others.", "The magnetic order has less symmetry than the atoms, and the modes are averaged over its domains, so any splitting that it causes is left out.", "The lines are at their harmonic, transverse frequencies. Stability away from Γ wasn't calculated. Intensities are areas, averaged over directions and for a mole of the formula as it's written. A relative one has the largest as 100, and is null where symmetry forbids the line. Brackets give the direction of the field that is absorbed. Only the main shares of the kinetic energy are given.", "The values leave out spin–orbit coupling.", "The remaining notes are on the crystal's structure and ground state.", "In our tests on oxides, the gap in r²SCAN with a U missed measured ones by 0.5 eV on average, and was about as often too wide as too narrow.", "r²SCAN+U can choose the wrong magnetic order, or give one to a crystal that really has none."], "caution": "The crystal's structure or ground state is in some doubt; see the notes after the results.", "values": {"infrared_active_lines": 34, "strongest_line_cm-1": 542, "its_intensity_km_per_mol": 4430, "total_intensity_km_per_mol": 20638, "highest_polar_longitudinal_frequency_cm-1": 1014, "lines": [{"frequency_cm-1": 67, "symmetry": "A2 (∥ c)", "relative_intensity": 2, "raman_active": false, "kinetic_energy": "O 43%, Ta 29%, Ba 26%"}, {"frequency_cm-1": 81, "symmetry": "E (⊥ c)", "relative_intensity": 0, "raman_active": true, "kinetic_energy": "Ba 63%, O 16%"}, {"frequency_cm-1": 81, "symmetry": "A2 (∥ c)", "relative_intensity": 1, "raman_active": false, "kinetic_energy": "O 72%"}, {"frequency_cm-1": 91, "symmetry": "E (⊥ c)", "relative_intensity": 0, "raman_active": true, "kinetic_energy": "Ba 96%"}, {"frequency_cm-1": 97, "symmetry": "A1", "relative_intensity": null, "raman_active": true, "kinetic_energy": "Ba 93%"}, {"frequency_cm-1": 97, "symmetry": "E (⊥ c)", "relative_intensity": 2, "raman_active": true, "kinetic_energy": "O 42%, Fe 32%, Ba 17%"}, {"frequency_cm-1": 121, "symmetry": "A2 (∥ c)", "relative_intensity": 0, "raman_active": false, "kinetic_energy": "Ba 77%"}, {"frequency_cm-1": 125, "symmetry": "E (⊥ c)", "relative_intensity": 5, "raman_active": true, "kinetic_energy": "Ba 32%, Fe 30%, O 29%"}, {"frequency_cm-1": 128, "symmetry": "E (⊥ c)", "relative_intensity": 4, "raman_active": true, "kinetic_energy": "Ba 36%, Ta 32%, O 23%"}, {"frequency_cm-1": 138, "symmetry": "A2 (∥ c)", "relative_intensity": 4, "raman_active": false, "kinetic_energy": "O 48%, Ba 26%"}, {"frequency_cm-1": 177, "symmetry": "E (⊥ c)", "relative_intensity": 19, "raman_active": true, "kinetic_energy": "O 64%, Fe 19%"}, {"frequency_cm-1": 181, "symmetry": "A1", "relative_intensity": null, "raman_active": true, "kinetic_energy": "O 53%, Fe 26%, Si 16%"}, {"frequency_cm-1": 185, "symmetry": "E (⊥ c)", "relative_intensity": 0, "raman_active": true, "kinetic_energy": "O 68%"}, {"frequency_cm-1": 191, "symmetry": "A1", "relative_intensity": null, "raman_active": true, "kinetic_energy": "O 76%"}, {"frequency_cm-1": 215, "symmetry": "A2 (∥ c)", "relative_intensity": 19, "raman_active": false, "kinetic_energy": "O 66%"}, {"frequency_cm-1": 218, "symmetry": "A1", "relative_intensity": null, "raman_active": true, "kinetic_energy": "O 87%"}, {"frequency_cm-1": 224, "symmetry": "E (⊥ c)", "relative_intensity": 2, "raman_active": true, "kinetic_energy": "O 60%, Fe 36%"}, {"frequency_cm-1": 242, "symmetry": "A2 (∥ c)", "relative_intensity": 8, "raman_active": false, "kinetic_energy": "Fe 53%, O 30%"}, {"frequency_cm-1": 243, "symmetry": "E (⊥ c)", "relative_intensity": 1, "raman_active": true, "kinetic_energy": "O 51%, Fe 39%"}, {"frequency_cm-1": 271, "symmetry": "A2 (∥ c)", "relative_intensity": 2, "raman_active": false, "kinetic_energy": "Fe 52%, O 23%"}, {"frequency_cm-1": 282, "symmetry": "E (⊥ c)", "relative_intensity": 14, "raman_active": true, "kinetic_energy": "O 87%"}, {"frequency_cm-1": 292, "symmetry": "E (⊥ c)", "relative_intensity": 0, "raman_active": true, "kinetic_energy": "O 75%, Fe 15%"}, {"frequency_cm-1": 316, "symmetry": "E (⊥ c)", "relative_intensity": 6, "raman_active": true, "kinetic_energy": "O 81%"}, {"frequency_cm-1": 327, "symmetry": "A1", "relative_intensity": null, "raman_active": true, "kinetic_energy": "O 55%, Fe 42%"}, {"frequency_cm-1": 408, "symmetry": "E (⊥ c)", "relative_intensity": 58, "raman_active": true, "kinetic_energy": "O 93%"}, {"frequency_cm-1": 421, "symmetry": "E (⊥ c)", "relative_intensity": 8, "raman_active": true, "kinetic_energy": "O 92%"}, {"frequency_cm-1": 445, "symmetry": "E (⊥ c)", "relative_intensity": 0, "raman_active": true, "kinetic_energy": "O 89%"}, {"frequency_cm-1": 478, "symmetry": "A2 (∥ c)", "relative_intensity": 3, "raman_active": false, "kinetic_energy": "O 83%", "motion": "stretches Ta–O"}, {"frequency_cm-1": 479, "symmetry": "E (⊥ c)", "relative_intensity": 20, "raman_active": true, "kinetic_energy": "O 78%"}, {"frequency_cm-1": 504, "symmetry": "A1", "relative_intensity": null, "raman_active": true, "kinetic_energy": "O 97%"}, {"frequency_cm-1": 521, "symmetry": "E (⊥ c)", "relative_intensity": 0, "raman_active": true, "kinetic_energy": "O 53%, Si 36%", "motion": "bends SiO₄ groups"}, {"frequency_cm-1": 542, "symmetry": "A2 (∥ c)", "relative_intensity": 100, "raman_active": false, "kinetic_energy": "O 74%, Fe 25%", "motion": "stretches Fe–O"}, {"frequency_cm-1": 562, "symmetry": "E (⊥ c)", "relative_intensity": 2, "raman_active": true, "kinetic_energy": "O 65%, Si 22%", "motion": "bends SiO₄ groups"}, {"frequency_cm-1": 565, "symmetry": "A2 (∥ c)", "relative_intensity": 5, "raman_active": false, "kinetic_energy": "O 76%, Si 18%", "motion": "bends SiO₄ groups"}, {"frequency_cm-1": 569, "symmetry": "A1", "relative_intensity": null, "raman_active": true, "kinetic_energy": "O 77%, Si 20%", "motion": "bends SiO₄ groups"}, {"frequency_cm-1": 629, "symmetry": "E (⊥ c)", "relative_intensity": 0, "raman_active": true, "kinetic_energy": "O 86%", "motion": "stretches Fe–O"}, {"frequency_cm-1": 637, "symmetry": "E (⊥ c)", "relative_intensity": 52, "raman_active": true, "kinetic_energy": "O 94%", "motion": "stretches Fe–O and Ta–O"}, {"frequency_cm-1": 800, "symmetry": "A1", "relative_intensity": null, "raman_active": true, "kinetic_energy": "O 98%", "motion": "stretches Ta–O and Fe–O"}, {"frequency_cm-1": 844, "symmetry": "E (⊥ c)", "relative_intensity": 65, "raman_active": true, "kinetic_energy": "O 63%, Si 37%", "motion": "stretches Si–O antisymmetrically"}, {"frequency_cm-1": 876, "symmetry": "A2 (∥ c)", "relative_intensity": 0, "raman_active": false, "kinetic_energy": "O 98%", "motion": "stretches Si–O symmetrically"}, {"frequency_cm-1": 883, "symmetry": "A1", "relative_intensity": null, "raman_active": true, "kinetic_energy": "O 98%", "motion": "stretches Si–O symmetrically"}, {"frequency_cm-1": 907, "symmetry": "E (⊥ c)", "relative_intensity": 30, "raman_active": true, "kinetic_energy": "O 67%, Si 33%", "motion": "stretches Si–O antisymmetrically"}, {"frequency_cm-1": 976, "symmetry": "A2 (∥ c)", "relative_intensity": 28, "raman_active": false, "kinetic_energy": "O 55%, Si 45%", "motion": "stretches Si–O antisymmetrically"}, {"frequency_cm-1": 988, "symmetry": "A1", "relative_intensity": null, "raman_active": true, "kinetic_energy": "O 56%, Si 44%", "motion": "stretches Si–O antisymmetrically"}]}, "structure": {"cell": {"a": 8.58, "c": 5.248}, "sites": [["Ba", "3e", 0.4321, 0, 0], ["Fe", "3f", 0.7477, 0, 0.5], ["Ta", "1a", 0, 0, 0], ["Si", "2d", "1/3", "2/3", 0.5231], ["O", "2d", "1/3", "2/3", 0.2187], ["O", "6g", 0.101, 0.2158, 0.2233], ["O", "6g", 0.177, 0.7017, 0.6473]], "relaxed_in": "r²SCAN+U (U = 2.5 eV on Fe)", "starting_structure": "a calculated one from the Materials Project"}, "ground_state": {"method": "r²SCAN+U", "program": "dft", "energy_above_hull_meV_per_atom": 0, "magnetic_order": "ferrimagnetic", "kind_of_order_is_decided_in_this_method": false}, "notes_on_the_results": {"notes": ["The Born charges, as means over directions and each element's atoms, are 2.76 for Ba, 3.16 for Fe, 6.66 for Ta, 3.44 for Si and −2.24 for O. A line's dipole needn't follow from the mean Born charges, since their principal values run from 5.64 to 8.71 for Ta and from −4.09 to −1.24 for O.", "The remaining notes are on the crystal's structure and ground state.", "The magnetic order is undecided, since most of the net moment is that of Fe spins, alone or in chains or layers, on which the other spins' couplings largely cancel, and no order was obtained that differs only in that these alternate.", "A non-collinear magnetic order, of which none was calculated, is likely to be lower."]}, "run_times": {"this_property": ["r²SCAN+U finite-difference Γ-point phonons with their ground state (23 atoms, 36 k-points, spin-polarised): 28 min on 16 vCPUs (AMD EPYC).", "r²SCAN+U single point with Berry-phase polarisation, 70 runs (23 atoms, 45 k-points, spin-polarised): 59 s to 1.8 min each on 16 vCPUs (AMD EPYC), summing to 1.7 h.", "HSE06 single point (23 atoms, 9 k-points, spin-polarised): 36 s on 16 vCPUs (AMD EPYC).", "HSE06 DFPT permittivity and Born charges with their ground state (23 atoms, 9 k-points, spin-polarised): 6.3 min on 32 vCPUs (AMD EPYC).", "Together these used 39 vCPU-hours."]}}